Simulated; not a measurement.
{"series": "On bare bixbyite Sc₂O₃(111), one Sc atom takes one OCH₃ after another", "what_changes": "their number", "about": "These values are gathered from the members' own records, and the series may have further members that aren't given here. A pair of members is compared in the methods that have both. The methods disagree on it if two put it in opposite orders, each by more than any stated margin, and it's otherwise too close to tell if one is within that margin. Signs are counted likewise. A percentage is null where the mean size is within the margin. Agreement between methods doesn't show that they're right.", "quantities": [{"quantity": "the energy to take up the last ligand from its acid, in eV", "methods_and_checks": ["A model of a step in thermal atomic layer etching. Materials and reagents are varied systematically, so this pair needn't be a known or workable etch. Each value is the energy of its equation's right side less the left, so a large positive one is a very unfavourable step. What isn't in square brackets is a gas. Each gas is the one written molecule, though some would condense or form dimers, as those of Al and Ga do strongly. Plane-wave PAW DFT, with no zero-point terms. Learned potentials proposed the structures, r²SCAN+rVV10 converged them, and any other method is a single point on those. RPBE has no dispersion term, so can put a state that dispersion binds, as it does a large adsorbed molecule, far too high. This sort missed our check against whether acetylacetone etches oxide powders continuously, a little or not at all, which tests only an order. Over 9 cases, the energy of an atom's whole removal from one flat face in r²SCAN+rVV10 put 7 of 20 like pairs (35%) in the measured order, where the mark was 75% and chance gives 50%. So these energies alone don't tell which oxides an acid etches. No other acid was tested. Split afterwards, 4 of 6 pairs of one valence were right, but only 3 of the other 14. The likely reason is that these energies lack the entropy of the gas that is used up, and so favour a metal that takes more ligands. With two or more ligands on the atom, one search alone can miss a far lower form. "], "members": [{"member": "1", "note": "[surface] + CH₃OH → [Sc with 1 OCH₃, 1 H]. With 1 OCH₃, 1 of the surface's own O has changed site. That state's energy includes this, on which the methods can differ much.", "r²SCAN+rVV10": -1.93, "HSE06-D3(BJ)": -1.88, "rev-vdW-DF2": -1.75, "RPBE": -1.15, "ωB97M-V": -2.04}, {"member": "2", "note": "[Sc with 1 OCH₃, 1 H] + CH₃OH → [Sc with 2 OCH₃, 2 H]. With 1 OCH₃, 1 of the surface's own O has changed site. That state's energy includes this, on which the methods can differ much. With 2 OCH₃, 2 of the surface's own O have changed site. That state's energy includes this, on which the methods can differ much. By a learned potential, the surface with 2 OCH₃ on its Sc atom and 2 H on its O atoms is metastable by about 0.4 eV.", "r²SCAN+rVV10": -1.42, "HSE06-D3(BJ)": -1.35, "rev-vdW-DF2": -1.24, "RPBE": -0.6, "ωB97M-V": -1.46}, {"member": "3", "note": "[Sc with 2 OCH₃, 2 H] + CH₃OH → [Sc with 3 OCH₃, 3 H]. With 2 OCH₃, 2 of the surface's own O have changed site. That state's energy includes this, on which the methods can differ much. With 3 OCH₃, 3 of the surface's own O have changed site. That state's energy includes this, on which the methods can differ much. By a learned potential, the surface with 2 OCH₃ on its Sc atom and 2 H on its O atoms is metastable by about 0.4 eV.", "r²SCAN+rVV10": -1.26, "HSE06-D3(BJ)": -1.19, "rev-vdW-DF2": -1.09, "RPBE": -0.41, "ωB97M-V": -1.3}], "agreement": {"margin": 0.03, "all methods but RPBE": {"on_each_member's_sign": {"agree": 3, "disagree": 0}, "on_each_pair's_order": {"agree": 3, "disagree": 0}}, "all methods": {"on_each_member's_sign": {"agree": 3, "disagree": 0}, "on_each_pair's_order": {"agree": 3, "disagree": 0}}, "HSE06-D3(BJ) against r²SCAN+rVV10": {"on_each_member's_sign": {"agree": 3, "disagree": 0}, "on_each_pair's_order": {"agree": 3, "disagree": 0}, "mean_difference": 0.0633, "mean_absolute_difference_as_percent_of_the_mean_size": 4.1, "mean_absolute_difference_in_changes_between_members_as_percent_of_their_mean_size": 3.0}, "rev-vdW-DF2 against r²SCAN+rVV10": {"on_each_member's_sign": {"agree": 3, "disagree": 0}, "on_each_pair's_order": {"agree": 3, "disagree": 0}, "mean_difference": 0.177, "mean_absolute_difference_as_percent_of_the_mean_size": 11.5, "mean_absolute_difference_in_changes_between_members_as_percent_of_their_mean_size": 1.5}, "ωB97M-V against r²SCAN+rVV10": {"on_each_member's_sign": {"agree": 3, "disagree": 0}, "on_each_pair's_order": {"agree": 3, "disagree": 0}, "mean_difference": -0.0633, "mean_absolute_difference_as_percent_of_the_mean_size": 4.1, "mean_absolute_difference_in_changes_between_members_as_percent_of_their_mean_size": 10.4}, "RPBE against r²SCAN+rVV10": {"on_each_member's_sign": {"agree": 3, "disagree": 0}, "on_each_pair's_order": {"agree": 3, "disagree": 0}, "mean_difference": 0.817, "mean_absolute_difference_as_percent_of_the_mean_size": 53.1, "mean_absolute_difference_in_changes_between_members_as_percent_of_their_mean_size": 10.4}}}]}